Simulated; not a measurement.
{"material": "ScIr3", "structure_type": "space group Pm-3m", "space_group": "Pm-3m (221)", "method": "Plane-wave PAW DFT, on a perfect, fully ordered crystal. r²SCAN, PBEsol and RPBE each relaxed it at 0 K within its space group, and searched its primitive cell for a lower electronic or magnetic state. Each keeps its own lattice. The main method is r²SCAN, whose lattice and moments any further method takes, with no such search. Spin–orbit coupling is left out unless it's named. The linearised Boltzmann equation was solved with harmonic phonons and their couplings from density-functional perturbation theory. It leaves out thermal expansion, anharmonicity, defects, and scattering by other electrons or by spins. A mean resistivity is that of the mean conductivity. A mean free path is the Fermi surface's ρλ over the resistivity, unless it's weighted by the current.", "lab_check": "This method missed its lab check. At room temperature the main method differed from the measured phonon-limited resistivities of 10 compounds by a factor of 1.6 on average (7 too low). Studies of one compound can differ by 70%. It differed from 16 less certain values, most of which include defects' resistance, by a factor of 1.9 on average (15 too low).", "conventional_cell_by_method": {"r²SCAN": {"a_A": 3.9187}, "PBEsol": {"a_A": 3.8963}, "RPBE": {"a_A": 3.9646}}, "primitive_cell_in_r²SCAN": {"vectors_A": [[3.9187, 0.0, 0.0], [0.0, 3.9187, 0.0], [0.0, 0.0, 3.9187]], "fractional_sites": [["Sc", 0.0, 0.0, 0.0], ["Ir", 0.0, 0.5, 0.5], ["Ir", 0.5, 0.0, 0.5], ["Ir", 0.5, 0.5, 0.0]]}, "doubts": ["Some of these results are doubtful; see the notes after them."], "by_method": {"r²SCAN": {"resistivity_uohm_cm": {"295 K": 21.3, "373 K": 26.6, "673 K": 44.8}, "at_295_K": {"mean_free_path_nm": 2.95, "current_weighted_mean_free_path_nm": 3.74}, "on_the_0_K_Fermi_surface": {"electron_phonon_coupling": 0.894, "transport_coupling": 0.9, "log_mean_phonon_meV": 13.9, "squared_plasma_energy_eV2": 41.6}}, "PBEsol": {"resistivity_uohm_cm": {"295 K": 18.4, "373 K": 23.2, "673 K": 40.3}, "at_295_K": {"mean_free_path_nm": 3.27, "current_weighted_mean_free_path_nm": 4.08}, "on_the_0_K_Fermi_surface": {"electron_phonon_coupling": 0.815, "transport_coupling": 0.809, "log_mean_phonon_meV": 14.5, "squared_plasma_energy_eV2": 44.1}}, "RPBE": {"resistivity_uohm_cm": {"295 K": 23.0, "373 K": 28.8, "673 K": 48.9}, "at_295_K": {"mean_free_path_nm": 2.74, "current_weighted_mean_free_path_nm": 3.45}, "on_the_0_K_Fermi_surface": {"electron_phonon_coupling": 0.924, "transport_coupling": 0.918, "log_mean_phonon_meV": 13.0, "squared_plasma_energy_eV2": 38.5}}, "r²SCAN with spin–orbit coupling": {"resistivity_uohm_cm": {"295 K": 28.0, "373 K": 35.2, "673 K": 59.3}, "at_295_K": {"mean_free_path_nm": 2.49, "current_weighted_mean_free_path_nm": 3.1}, "on_the_0_K_Fermi_surface": {"electron_phonon_coupling": 0.792, "transport_coupling": 0.765, "log_mean_phonon_meV": 14.3, "squared_plasma_energy_eV2": 31.0}}}, "mean_resistivity_at_295_K": {"range_across_methods_as_percent_of_their_mean": 42.0, "over_copper's_in_the_same_functional": {"r²SCAN": 12.8, "PBEsol": 11.3, "RPBE": 12.3, "r²SCAN with spin–orbit coupling": 16.9}}, "convergence_in_r²SCAN_at_295_K": {"meshes": {"electrons": [16, 16, 16], "phonons": [4, 4, 4], "scattering": [16, 16, 16]}, "compared_with": "only a scattering mesh of half the divisions", "largest_change_of_the_resistivity_along_an_axis_percent": -1.9}, "notes_on_the_results": {"doubts": ["By 673 K its mean free path is as short as 1.2 nm, or a few atomic spacings, where the Boltzmann equation is unreliable."]}, "run_times": ["r²SCAN relaxation of the crystal, with a search for lower electronic states, in the DFT code (4 atoms): 23 s on 32 vCPUs (AMD EPYC).", "PBEsol relaxation of the crystal, with a search for lower electronic states, in the DFT code (4 atoms): 14 s on 32 vCPUs (AMD EPYC).", "RPBE relaxation of the crystal, with a search for lower electronic states, in the DFT code (4 atoms): 27 s on 32 vCPUs (Intel Xeon).", "r²SCAN phonons and phonon-limited resistivity, in the DFT code, 2 runs (4 atoms): 570 to 891 s each on 32 vCPUs (Intel Xeon).", "PBEsol phonons and phonon-limited resistivity, in the DFT code, 2 runs (4 atoms): 303 to 587 s each on 32 vCPUs (AMD EPYC, Intel Xeon).", "RPBE phonons and phonon-limited resistivity, in the DFT code, 2 runs (4 atoms): 272 to 640 s each on 32 vCPUs (AMD EPYC, Intel Xeon).", "r²SCAN with spin–orbit coupling phonons and phonon-limited resistivity, in the DFT code, 2 runs (4 atoms): 3,015 to 4,255 s each on 32 vCPUs (Intel Xeon)."]}